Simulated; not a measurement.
{"material": "amorphous Si₉₂B₈ oxynitride with 59% N", "nominal_atomic_percent": {"B": 3.18, "N": 35.53, "O": 24.69, "Si": 36.6}, "how_its_cells_were_made": "The learned potential PET-MAD-S 1.6 cooled 6 melts of about 99 atoms (starting temperature 4000 to 4300 K) at 110 to 120 K/ps, with its pressure corrected to DFT's, to 45% of their starting temperature, and then to 300 K in a few ps. VASP, in r²SCAN+rVV10 without spin, then relaxed each glass's atoms and volume at 0 K. Springs kept the hot anions from pairing. So fast a quench leaves more disorder than a real glass has, and the composition may really crystallise or unmix.", "caution": "Some of these results are doubtful; see the notes after them.", "cell": "Number 2 of 6. One cell's values scatter about the glass's.", "atoms_in_the_cell": {"B": 3, "N": 35, "O": 24, "Si": 36}, "structure": {"method": "A learned potential's quench, last relaxed in r²SCAN+rVV10 by our DFT code.", "cubic_cell_side_angstrom": 10.586, "positions_angstrom": {"B": [[6.04, 4.69, 6.5], [2.5, 6.1, 0.54], [5.64, 2.18, 9.01]], "N": [[4.19, 6.9, 8.13], [3.62, 4.96, 0.85], [7.88, 5.77, 1.41], [2.64, 10.1, 0.99], [0.98, 3.73, 10.26], [1.04, 1.6, 1.48], [9.16, 0.14, 7.81], [6.37, 8.93, 8.12], [8.98, 0.4, 1.76], [3.2, 7.46, 0.54], [1.93, 6.15, 9.62], [8.23, 3.98, 3.67], [5.7, 3.96, 2.25], [7.05, 1.37, 3.73], [6.61, 0.44, 6.31], [2.44, 2.7, 6.04], [8.34, 9.38, 10.14], [4.49, 5.91, 3.76], [6.62, 5.7, 5.98], [5.18, 7.85, 5.48], [7.02, 6.44, 3.48], [3.07, 3.92, 3.61], [0.51, 4.45, 7.51], [9.92, 6.13, 3.26], [8.86, 8.51, 2.6], [4.66, 2.07, 5.23], [5.07, 4.02, 7.17], [9.55, 1.7, 10.03], [9.08, 9.93, 5.46], [4.81, 1.48, 8.07], [2.48, 9.02, 8.85], [5.14, 3.06, 10.07], [7.08, 2.08, 0.99], [4.21, 9.65, 7.12], [3.08, 4.16, 8.57]], "O": [[0.88, 9.58, 6.97], [6.74, 10.0, 1.7], [4.13, 1.83, 1.54], [8.03, 4.09, 9.9], [2.67, 8.87, 5.46], [7.69, 6.77, 9.43], [0.03, 8.11, 4.66], [0.29, 10.31, 3.39], [2.68, 1.17, 3.5], [4.96, 10.25, 4.26], [9.95, 5.78, 10.49], [1.8, 6.29, 4.26], [0.23, 9.9, 10.0], [1.29, 8.1, 2.37], [6.99, 1.88, 8.99], [8.54, 2.15, 5.86], [9.78, 1.99, 3.62], [9.13, 8.15, 7.75], [10.3, 3.93, 1.99], [1.48, 5.77, 1.49], [0.29, 3.99, 4.77], [3.71, 8.52, 3.07], [3.08, 5.43, 6.15], [1.78, 1.2, 9.58]], "Si": [[2.5, 9.31, 7.06], [7.38, 0.87, 2.13], [8.3, 0.61, 6.39], [3.91, 5.29, 7.54], [2.67, 1.03, 1.86], [3.08, 5.41, 4.53], [9.9, 4.45, 3.5], [3.82, 4.06, 10.08], [0.35, 4.85, 0.82], [10.38, 0.98, 2.5], [9.43, 0.02, 9.5], [8.33, 2.4, 4.26], [1.04, 3.72, 6.19], [8.35, 5.62, 10.39], [1.41, 4.69, 8.87], [9.85, 9.39, 6.93], [8.28, 9.48, 1.29], [4.1, 8.91, 4.6], [4.2, 4.72, 2.51], [1.84, 10.16, 9.99], [2.75, 8.54, 1.76], [8.02, 2.49, 10.15], [5.57, 10.52, 7.57], [5.82, 0.87, 4.86], [5.5, 2.68, 1.13], [3.16, 2.42, 4.44], [2.98, 7.48, 9.41], [5.1, 8.12, 7.21], [8.46, 6.86, 2.69], [7.1, 4.88, 2.67], [7.86, 8.29, 8.83], [0.64, 2.08, 10.45], [4.14, 2.53, 6.82], [0.69, 7.14, 3.52], [5.87, 6.51, 4.68], [9.75, 9.31, 4.0]]}}, "density": {"method": "The volume that VASP's r²SCAN+rVV10 gave after the learned potential's quench.", "known_error": "It was 4% from the measured density (root mean square) in 45 oxide glasses and dense films.", "g_per_cm3": 2.68}, "thermal_conductivity": {"method": "Calculated by the harmonic theory of Allen and Feldman, in r²SCAN+rVV10 without spin, by our plane-wave PAW DFT code. That relaxed the cell's atoms again at its volume, to 0.003 eV/Å, and found its force constants by perturbation theory, at 500 eV and Γ. They were interpolated to 4×4×4 wavevectors, with the long-ranged forces of the Born charges. A mode's diffusivity sums its couplings to the others by the heat flux, and we gave that sum's delta function a Gaussian's standard deviation of 1.8 meV, which is four spacings of the lower half of the modes. The modes have Bose–Einstein statistics, and the structure is frozen at every temperature. Anharmonicity, the long free paths of sound waves, any electrons' heat and a film's interfaces are left out.", "known_error": "It usually reads low, and it failed its check on films. For about 55 bulk oxide glasses at room temperature, it gave a median 0.8 of the measured value, and 0.65 to 1.1 for eight in ten. About a quarter of those were measured as diffusivities, which we multiplied by our own heat capacities. For 19 oxide and nitride films the median was 0.8 too, but that range was 0.5 to 1.6, and it predicted the changes between one laboratory's films no better than assuming none. In–Zn and In–Ga–Zn oxides read 0.45 to 0.75, and no oxide of Hf or Zr could be checked. Other temperatures are nearly unchecked, and the cold values can be much lower still, as Si₃N₄'s was at 100 K.", "cautions": ["Some of these results are doubtful; see the notes after them."], "at_300_k_w_per_m_k": 1.11, "along_x_y_and_z_at_300_k_w_per_m_k": [1.05, 1.1, 1.17], "by_temperature_w_per_m_k": {"100 K": 0.426, "150 K": 0.668, "200 K": 0.855, "250 K": 0.996, "300 K": 1.11, "400 K": 1.26, "500 K": 1.35, "600 K": 1.41}, "notes_on_the_results": {"cautions": ["In this cell, halving or doubling the Gaussian changes the value at 100 K by 11%."]}}, "dielectric_response": {"method": "Perturbation theory in r²SCAN+rVV10 by our DFT code, on a shifted 2×2×2 mesh, with the ions' part from the harmonic modes at Γ. One soft mode can dominate that part in a cell.", "known_error": "These weren't themselves checked against measurements. In 356 oxide cells both constants were a median 2% above those of a method in VASP, whose static constant erred by about 25% against measured oxides. That one was 1.6 to 1.8 times too high for five of nine films with much La or Zr, and only 0.4 to 0.6 of the four highest measured constants, those of Nb₂O₅, SrTa₂O₆, LaLuO₃ and a bismuth borate.", "electronic_dielectric_constant": 3.24, "static_dielectric_constant": 6.3, "mean_born_charges_e": {"B": 1.85, "N": -2.2, "O": -1.88, "Si": 3.24}}, "notes_on_the_results": {"caution": ["In this cell, as last relaxed in r²SCAN+rVV10 by our DFT code, boron has only two neighbours within 2 Å at 1 of 3 sites. The learned potential's fast quench often leaves such atoms, which a real glass needn't have. In r²SCAN+rVV10, cells with them typically have a harmonic mode at 1,800 to 2,100 cm⁻¹, which cells without them lack."]}, "run_times": ["r²SCAN+rVV10 relaxation, perturbation theory with a field and Allen–Feldman sums in our DFT code (98 atoms): 385 s on 16 vCPUs (AMD EPYC)."]}